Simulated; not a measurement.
{"series": "Scattering at the faces of NiSi (MnP type), with about 16 O atoms on each nm², laid at random and annealed", "what_changes": "the face", "about": "These values are gathered from the members' own records, and the series may have further members that aren't given here. A pair of members is compared in the methods that have both. The methods disagree on it if two put it in opposite orders, each by more than any stated margin, and it's otherwise too close to tell if one is within that margin. Signs are counted likewise. A percentage is null where the mean size is within the margin. Agreement between methods doesn't show that they're right.", "quantities": [{"quantity": "drift_lost", "methods_and_checks": ["Plane-wave PAW DFT in the DFT code gave the probabilities with which the face reflects each Bloch state at the Fermi level of a half-infinite crystal into each other one. Boltzmann's equation then gave what that costs a current along the face, with the crystal's own band velocities and one mean free path for all states. Nothing is fitted. Structures were relaxed in r²SCAN (with rVV10 under a sheet), in cells about 1 nm wide, but for steps and ordered layers. A learned potential first relaxed any defects and roughness, and annealed or melted any cover that was laid at random, which may have ordered. All methods share those structures. Faces and their endings were chosen by their geometry, and not by their energies. drift_lost is 0 for a face that keeps every electron's velocity along it, and 1 for a diffuse one, and it passes 1 where electrons are turned back. One minus it is the specularity that gives a thick film the same resistivity under Fuchs' boundary condition on this crystal's own Fermi surface. That isn't the one that the free-electron formula would fit, nor the share that keeps its wavevector. The added resistivity times the thickness is for one such face on a film that is much thicker than the mean free path, and doesn't depend on that path. Both are means over the current's directions in the face, unless one is named. A point defect's cross-section is the rise in drift_lost over the flat bare face's, times the area for each defect. The atoms are frozen. Left out are roughness on scales beyond the cell, any conduction by surface states or by a covering layer itself, collisions while an electron lingers at the face, and a thin film's own quantised bands. This method missed its lab check. The main method differed from 14 measured rises in resistivity of thin single-crystal films, of 6 elemental metals, by a factor of 1.8 on average (all too low), with a guessed roughness or cover and the other face diffuse. In the one magnet it was over fourfold too low. It differed from 12 measured effects of covering or roughening a face by a factor of 2.0 on average, and on differences between one metal's covers did hardly better than predicting none. Nearly all of those measurements are from one laboratory. No compound has a firm check. Earlier calculations of scattering at faces missed too. For adsorbates in eight small cells, a cutoff of 570 eV, a thicker slab and a denser self-consistent mesh each moved drift_lost by at most 1.5%, four times the summed k-points by at most 3% (but one bare face's by 7%), and a deeper and finer relaxation by at most 6%. Cells 1.5 times as wide moved it by at most 3% for four rough faces and by +13% for an oxidised one, and raised four lone adsorbates' cross-sections by 0 to 23%. A smearing of 0.2 eV can itself change a face's reflections. Quantum wave packets, in tight-binding models fitted to DFT, were run on wide unrelaxed films 4 to 10 nm thick, with a lifetime of 15 fs. Their rise over the bulk's resistivity was the following multiple of this model's for the same finite film: 1.07 to 1.4 for rough Cu(111) and Cu(100), 1.4 to 1.6 for rough Rh(111), 1.6 to 2.4 for rough Mo(100), 0.8 to 0.9 for flat Cu(111), 1.2 to 1.3 for flat Rh(111), and 1.6 to 1.9 for flat Mo(100). On flat Cu(100) they gave a rise of 2 to 4%, where this model gives under 0.5%."], "members": [{"member": "NiSi(001), ending in Si that lies 0.59 Å above the next layer, of Ni", "note": "In this cell the flat bare face is reconstructed, with its outermost atoms 0.31 Å rms off the crystal's period. It may differ in another cell or when warm. Its two samples' drift_lost differs by 0.06. Its own record has a further doubt.", "r²SCAN": 0.549, "PBEsol": 0.539, "LAK": 0.543}, {"member": "NiSi(010)"}]}, {"quantity": "one face's added resistivity times the film's thickness, in µΩ cm nm", "methods_and_checks": ["Plane-wave PAW DFT in the DFT code gave the probabilities with which the face reflects each Bloch state at the Fermi level of a half-infinite crystal into each other one. Boltzmann's equation then gave what that costs a current along the face, with the crystal's own band velocities and one mean free path for all states. Nothing is fitted. Structures were relaxed in r²SCAN (with rVV10 under a sheet), in cells about 1 nm wide, but for steps and ordered layers. A learned potential first relaxed any defects and roughness, and annealed or melted any cover that was laid at random, which may have ordered. All methods share those structures. Faces and their endings were chosen by their geometry, and not by their energies. drift_lost is 0 for a face that keeps every electron's velocity along it, and 1 for a diffuse one, and it passes 1 where electrons are turned back. One minus it is the specularity that gives a thick film the same resistivity under Fuchs' boundary condition on this crystal's own Fermi surface. That isn't the one that the free-electron formula would fit, nor the share that keeps its wavevector. The added resistivity times the thickness is for one such face on a film that is much thicker than the mean free path, and doesn't depend on that path. Both are means over the current's directions in the face, unless one is named. A point defect's cross-section is the rise in drift_lost over the flat bare face's, times the area for each defect. The atoms are frozen. Left out are roughness on scales beyond the cell, any conduction by surface states or by a covering layer itself, collisions while an electron lingers at the face, and a thin film's own quantised bands. This method missed its lab check. The main method differed from 14 measured rises in resistivity of thin single-crystal films, of 6 elemental metals, by a factor of 1.8 on average (all too low), with a guessed roughness or cover and the other face diffuse. In the one magnet it was over fourfold too low. It differed from 12 measured effects of covering or roughening a face by a factor of 2.0 on average, and on differences between one metal's covers did hardly better than predicting none. Nearly all of those measurements are from one laboratory. No compound has a firm check. Earlier calculations of scattering at faces missed too. For adsorbates in eight small cells, a cutoff of 570 eV, a thicker slab and a denser self-consistent mesh each moved drift_lost by at most 1.5%, four times the summed k-points by at most 3% (but one bare face's by 7%), and a deeper and finer relaxation by at most 6%. Cells 1.5 times as wide moved it by at most 3% for four rough faces and by +13% for an oxidised one, and raised four lone adsorbates' cross-sections by 0 to 23%. A smearing of 0.2 eV can itself change a face's reflections. Quantum wave packets, in tight-binding models fitted to DFT, were run on wide unrelaxed films 4 to 10 nm thick, with a lifetime of 15 fs. Their rise over the bulk's resistivity was the following multiple of this model's for the same finite film: 1.07 to 1.4 for rough Cu(111) and Cu(100), 1.4 to 1.6 for rough Rh(111), 1.6 to 2.4 for rough Mo(100), 0.8 to 0.9 for flat Cu(111), 1.2 to 1.3 for flat Rh(111), and 1.6 to 1.9 for flat Mo(100). On flat Cu(100) they gave a rise of 2 to 4%, where this model gives under 0.5%."], "members": [{"member": "NiSi(001), ending in Si that lies 0.59 Å above the next layer, of Ni", "note": "In this cell the flat bare face is reconstructed, with its outermost atoms 0.31 Å rms off the crystal's period. It may differ in another cell or when warm. Its two samples' drift_lost differs by 0.06. Its own record has a further doubt.", "r²SCAN": 9.7, "PBEsol": 9.35, "LAK": 9.74}, {"member": "NiSi(010)"}]}]}